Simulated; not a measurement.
{"formula": "UB2", "space_group": "P6/mmm", "property": "a calculation that gave no result", "of": "relaxed structure and ground state", "method": {"name": "HSEsol", "program": "dft", "in_general": "The crystal is relaxed with density functional theory in a plane-wave PAW code, using HSEsol, a hybrid of PBEsol with a quarter of exact exchange at short range, with spin. DFT starts from a learned potential's guess (PET-MAD or PET-OMat) where that lies near the starting structure, and from the starting structure too where the guess goes far. A few collinear magnetic orders are tried wherever a moment survives, and the relaxation keeps the starting symmetry unless such an order lowers it. All this is at 0 K, for perfectly ordered crystals, without zero-point energy, spin–orbit coupling, a Hubbard U or long-range dispersion forces. Here r²SCAN relaxes each crystal first and searches its magnetic orders. HSEsol then relaxes it again on a coarser k-mesh, and its energy is corrected to the usual mesh by the change that r²SCAN shows between the two. In HSE06, where we tested it, that leaves an error of about 2 meV per atom in an insulator, and up to 20 in a metal. Where both functionals give a crystal no moments and a gap of over 0.15 eV, and r²SCAN shows that the coarser mesh displaces its structure, that is corrected in the same way."}, "notes": ["Its times may leave out other runs that it had begun."], "structure": {"relaxed_in": null, "starting_structure": "a measured one from the Crystallography Open Database", "before_relaxation": {"space_group": "P6/mmm", "cell": {"a": 3.13, "c": 3.989}, "sites": [["U", "1a", 0, 0, 0], ["B", "2d", "1/3", "2/3", 0.5]]}}, "notes_on_the_results": {"notes": ["The electrons did not reach self-consistency."]}, "run_times": {"this_calculation": ["r²SCAN single point, 10 runs: from 3 s (3 atoms, 1,296 k-points, light settings) to 44 s (12 atoms, 324 k-points, spin-polarised, light settings) on 4 vCPUs (AMD EPYC), summing to 2.2 min.", "r²SCAN single point, 4 runs (spin-polarised): from 8 s (6 atoms, 3,872 k-points) to 28 s (12 atoms, 648 k-points) on 16 vCPUs (AMD EPYC), summing to 59 s.", "r²SCAN relaxation (3 atoms, 1,296 k-points, spin-polarised, 6 steps): 28 s on 4 vCPUs (AMD EPYC).", "r²SCAN relaxation, 4 runs (spin-polarised, 5 steps): from 28 s (3 atoms, 7,744 k-points) to 75 s (12 atoms, 648 k-points) on 16 vCPUs (AMD EPYC), summing to 3.4 min.", "HSEsol single point, 6 runs (spin-polarised): from 34 s (3 atoms, 800 k-points) to 3.4 min (6 atoms, 400 k-points) on 16 vCPUs (AMD EPYC), summing to 11 min.", "PBEsol+U single point, 13 runs (spin-polarised): from 3 s (3 atoms, 100 k-points) to 11 s (6 atoms, 50 k-points) on 4 vCPUs (AMD EPYC), summing to 66 s.", "PBEsol+U search for the lowest filling of the orbitals, 2 runs (spin-polarised, light settings): 24 s (6 atoms, 50 k-points) and 28 s (3 atoms, 100 k-points) on 4 vCPUs (AMD EPYC).", "HSEsol relaxation, with its SCF unconverged, 2 runs (3 atoms, 800 k-points, spin-polarised): 32 to 59 s each on 16 vCPUs (AMD EPYC).", "Together these used 4.8 vCPU-hours."]}}